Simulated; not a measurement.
{"material": "amorphous Si₆₅B₂₁Mg₁₄ oxide", "family": "silicate glasses and oxynitrides", "design": {"base": "Si", "second": "B", "second_percent": 21, "third": "Mg", "third_percent": 14, "fourth": null, "fourth_percent": 0, "nitrogen": 0}, "nominal_atomic_percent": {"B": 7.62, "Mg": 5.08, "O": 63.7, "Si": 23.59}, "method": "One cell of this glass, which learned potentials quenched from the melt and DFT then relaxed. One cell's values scatter about the glass's. Springs kept the hot anions from pairing. So fast a quench leaves more disorder than a real glass has, and the composition may really crystallise or unmix. VASP then calculated the cells in r²SCAN+rVV10 at one k-point, without spin. A cell counts as relaxed if no force is over 0.15 eV/Å. A learned potential proposes how the ions follow a strain or a field, and directions in which it slides are pinned. That can leave one cell's modulus a fifth too high. The moduli are Voigt's averages, an upper bound. Neighbours are counted within 1.32 times the cation's usual distance to its three nearest anions, and their means are over the cations. The mean bond length averages each kind of bond's median. The formation energy is from the elements' crystals and molecules, whose runs had their own cutoff and k-meshes, with no correction. The electrons' responses are plain r²SCAN's. The spectrum is of independent electrons on a finer mesh, with the empty bands raised by HSE06's shift. Tauc's line is fitted where α is 30,000 to 200,000 per cm, and no gap is given where it ends well below the cells' lowest transitions. The index is at 633 nm, from ε∞ in a finite field, with that spectrum's dispersion.", "check_against_measurements": {"summary": "Against measurements on dense films and bulk glasses of oxides and oxynitrides, this method's mean error, and its root-mean-square error in a change, were: density 1% low and 5% (45 cases); Young's modulus 18% low and 21% (29 cases); index 1% high and 3% (34 cases); dielectric constant κ 3% low and 37% (76 cases); Tauc gap 13% low and 23% (31 cases, and 1 with no value). Over amorphous materials of all sorts, they were 1% high and 2% for 50 bond lengths, and 1% high and 13% for 53 coordination numbers. No formation energy or thermal conductivity was compared.", "properties": {"density": {"bar": "met", "least_change_taken_as_resolved": "12%"}, "Young's modulus": {"bar": "missed, with an error in a change of 21% (23% among films), against a bar of 11% and 64% for predicting no change", "least_change_taken_as_resolved": "26%"}, "refractive index": {"bar": "missed, with an error in a change of 4.1% among films, against a bar of 3.5% and 19% for predicting no change", "least_change_taken_as_resolved": "7%"}, "dielectric constant κ": {"bar": "missed, with an error in a change of 37% (45% among films), against a bar of 15% and 90% for predicting no change", "least_change_taken_as_resolved": "57%"}, "Tauc gap": {"bar": "missed, with an error in a change of 23%, against a bar of 9% and 39% for predicting no change", "least_change_taken_as_resolved": "26%"}, "mean bond length": {"bar": "missed, with an error in a change of 2.7% among films, against a bar of 2% and 22% for predicting no change", "least_change_taken_as_resolved": "4%"}, "mean coordination number": {"bar": "missed, with an error in a change of 13% (15% among films), against a bar of 10% and 69% for predicting no change", "least_change_taken_as_resolved": "17%"}}}, "atoms_in_the_cell": {"B": 6, "Mg": 6, "O": 63, "Si": 24}, "density_g_per_cm3": 2.396, "youngs_modulus_gpa": 64.51, "mean_coordination": 3.889, "mean_bond_length_angstrom": 1.654, "formation_energy_ev_per_atom": -2.895, "bulk_modulus_gpa": 41.835, "shear_modulus_gpa": 25.95, "failures": [], "structure_from_the_learned_potential": {"cubic_cell_side_angstrom": 10.971, "positions_angstrom": {"B": [[5.719, 5.785, 4.336], [6.81, 9.476, 10.694], [4.134, 3.884, 4.571], [3.039, 3.937, 2.437], [9.135, 4.003, 3.597], [8.883, 7.941, 7.315]], "Mg": [[6.685, 3.572, 2.075], [5.98, 3.544, 10.158], [6.325, 10.066, 6.503], [8.92, 9.574, 4.376], [0.727, 10.417, 4.573], [3.191, 10.321, 2.859]], "O": [[2.713, 0.98, 1.352], [7.597, 8.969, 2.803], [7.822, 4.018, 3.436], [4.13, 3.5, 3.235], [8.989, 4.174, 7.134], [3.054, 8.907, 0.047], [2.62, 3.225, 8.047], [7.161, 10.783, 10.812], [10.828, 5.38, 0.718], [0.638, 10.338, 6.724], [1.122, 9.416, 9.127], [4.972, 0.902, 0.804], [3.177, 3.391, 5.41], [9.92, 0.631, 10.682], [0.508, 5.239, 6.85], [2.384, 1.145, 6.66], [5.153, 8.557, 6.386], [9.201, 7.169, 1.735], [7.077, 2.436, 0.522], [10.926, 3.069, 10.421], [5.511, 5.998, 3.007], [10.594, 8.557, 4.538], [0.957, 10.128, 0.587], [4.321, 4.767, 9.189], [5.759, 6.257, 7.582], [0.677, 6.979, 2.596], [4.928, 1.922, 9.537], [9.634, 9.845, 1.66], [9.869, 0.283, 4.574], [6.442, 0.277, 7.931], [10.893, 1.907, 6.291], [9.269, 6.667, 7.161], [6.818, 2.946, 8.216], [1.945, 9.071, 3.686], [6.989, 0.553, 2.381], [7.113, 10.343, 4.775], [1.108, 7.739, 7.248], [5.594, 9.095, 10.224], [4.788, 2.054, 6.887], [7.602, 8.269, 6.911], [0.589, 1.169, 8.712], [0.115, 1.206, 1.961], [8.312, 1.881, 6.171], [3.948, 7.352, 9.191], [9.132, 2.103, 8.726], [1.738, 4.921, 9.854], [1.872, 3.241, 2.408], [6.521, 6.617, 5.062], [5.001, 9.879, 3.073], [5.703, 4.658, 0.793], [9.735, 8.91, 7.792], [3.072, 5.977, 7.137], [7.714, 8.531, 0.149], [1.96, 0.778, 3.748], [1.666, 6.714, 4.957], [10.205, 5.284, 9.175], [3.261, 5.1, 1.761], [3.099, 2.897, 10.732], [5.049, 4.781, 5.02], [9.814, 2.952, 4.192], [2.919, 0.254, 9.917], [4.716, 7.101, 0.782], [9.96, 5.041, 3.177]], "Si": [[2.927, 3.897, 9.478], [1.645, 1.614, 2.415], [0.967, 7.822, 3.948], [8.308, 2.767, 7.526], [1.62, 6.393, 6.528], [4.785, 5.718, 1.58], [0.393, 9.06, 7.747], [2.012, 9.952, 10.361], [5.724, 1.637, 8.152], [6.513, 10.208, 3.282], [10.393, 6.117, 2.082], [10.617, 10.954, 1.008], [8.557, 8.615, 1.53], [10.03, 5.317, 7.571], [4.365, 8.099, 10.554], [0.199, 4.667, 10.318], [4.275, 6.129, 8.214], [6.195, 7.388, 6.461], [3.674, 1.342, 10.894], [6.585, 0.942, 0.843], [3.258, 2.493, 6.748], [10.376, 1.767, 9.649], [0.871, 0.952, 7.148], [9.654, 1.734, 5.216]]}}, "structure_relaxed_by_dft": {"cubic_cell_side_angstrom": 10.947, "positions_angstrom": {"B": [[5.732, 5.772, 4.327], [6.798, 9.459, 10.65], [4.132, 3.877, 4.562], [3.023, 3.94, 2.433], [9.114, 4.008, 3.604], [8.869, 7.921, 7.295]], "Mg": [[6.683, 3.547, 2.065], [5.978, 3.546, 10.136], [6.29, 10.047, 6.482], [8.903, 9.537, 4.357], [0.726, 10.386, 4.564], [3.179, 10.327, 2.863]], "O": [[2.711, 0.99, 1.366], [7.565, 8.94, 2.789], [7.797, 4.027, 3.432], [4.123, 3.493, 3.221], [8.972, 4.151, 7.116], [3.047, 8.88, 0.058], [2.601, 3.22, 8.038], [7.144, 10.767, 10.772], [10.78, 5.35, 0.723], [0.645, 10.297, 6.712], [1.118, 9.382, 9.125], [4.973, 0.936, 0.823], [3.161, 3.4, 5.396], [9.886, 0.627, 10.667], [0.515, 5.206, 6.825], [2.381, 1.139, 6.646], [5.126, 8.529, 6.37], [9.176, 7.146, 1.736], [7.092, 2.436, 0.506], [10.891, 3.069, 10.371], [5.505, 6.003, 3.003], [10.582, 8.532, 4.531], [0.953, 10.11, 0.605], [4.319, 4.754, 9.17], [5.768, 6.241, 7.57], [0.687, 6.975, 2.571], [4.904, 1.922, 9.526], [9.603, 9.822, 1.672], [9.846, 0.266, 4.561], [6.414, 0.269, 7.921], [10.857, 1.888, 6.284], [9.254, 6.651, 7.094], [6.792, 2.942, 8.201], [1.956, 9.056, 3.68], [6.999, 0.551, 2.373], [7.102, 10.314, 4.768], [1.115, 7.703, 7.235], [5.579, 9.079, 10.189], [4.773, 2.065, 6.872], [7.585, 8.259, 6.906], [0.587, 1.147, 8.7], [0.104, 1.214, 1.965], [8.272, 1.868, 6.143], [3.932, 7.337, 9.158], [9.093, 2.063, 8.692], [1.732, 4.932, 9.838], [1.853, 3.25, 2.412], [6.534, 6.609, 5.051], [4.986, 9.878, 3.051], [5.68, 4.628, 0.802], [9.723, 8.875, 7.801], [3.083, 5.946, 7.103], [7.707, 8.514, 0.13], [1.946, 0.785, 3.756], [1.677, 6.686, 4.932], [10.174, 5.299, 9.145], [3.246, 5.112, 1.767], [3.084, 2.903, 10.725], [5.064, 4.761, 5.01], [9.786, 2.944, 4.187], [2.912, 0.258, 9.911], [4.731, 7.084, 0.765], [9.946, 5.051, 3.206]], "Si": [[2.918, 3.9, 9.466], [1.632, 1.623, 2.423], [0.982, 7.802, 3.931], [8.276, 2.751, 7.501], [1.628, 6.36, 6.502], [4.778, 5.711, 1.58], [0.406, 9.025, 7.74], [2.007, 9.929, 10.354], [5.698, 1.634, 8.14], [6.501, 10.187, 3.273], [10.375, 6.102, 2.086], [10.583, 10.932, 1.019], [8.533, 8.587, 1.522], [10.006, 5.306, 7.536], [4.355, 8.08, 10.519], [0.189, 4.67, 10.286], [4.276, 6.111, 8.187], [6.189, 7.375, 6.448], [3.672, 1.352, 10.878], [6.589, 0.947, 0.836], [3.239, 2.499, 6.733], [10.339, 1.754, 9.621], [0.869, 0.937, 7.136], [9.623, 1.719, 5.201]]}}, "run_times": ["melt and quench on the learned potential PET-MAD-S 1.6 (with VASP's single points, to correct its pressure), 6 runs (99 to 102 atoms): 3,308 to 6,121 s each on 4 vCPUs (AMD EPYC, Intel Xeon).", "r²SCAN+rVV10 relaxation in VASP, 6 runs (99 to 102 atoms): 188 to 1,030 s each on 16 vCPUs (AMD EPYC, Intel Xeon).", "r²SCAN response to a field in VASP, 4 runs (102 atoms): 764 to 1,784 s each on 16 vCPUs (AMD EPYC, Intel Xeon).", "r²SCAN response to a field in VASP (again, by damped steps, as the Born charges had missed their sum rule), 4 runs (102 atoms): 1,750 to 2,620 s each on 16 vCPUs (AMD EPYC, Intel Xeon).", "r²SCAN+rVV10 force constants in VASP, 4 runs (102 atoms): 418 to 1,044 s each on 16 vCPUs (AMD EPYC, Intel Xeon).", "r²SCAN+rVV10 elastic constants in VASP, 6 runs (99 to 102 atoms): 575 to 1,376 s each on 16 vCPUs (AMD EPYC, Intel Xeon).", "HSE06 levels in VASP, 4 runs (102 atoms): 108 to 202 s each on 16 vCPUs (AMD EPYC, Intel Xeon).", "r²SCAN optical spectrum in VASP, 4 runs (102 atoms): 400 to 814 s each on 16 vCPUs (AMD EPYC, Intel Xeon)."]}